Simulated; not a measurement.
{"property": "how strain changes a hop's barrier", "host": "fcc Pt", "formula": "Pt", "defect": "W on a site of Pt paired with a vacancy of Pt", "symbol": "W_Pt–v_Pt", "method": "Plane-wave PAW DFT, in a supercell of 108 sites with 4×4×4 k-points, Methfessel–Paxton smearing of 0.2 eV and the defect's own symmetry, at 0 K and without vibrations, dispersion or spin–orbit coupling. The starts are the lowest form and the highest saddle of the lowest path for long-range travel that a search with elastic bands had found in r²SCAN, without strain and with an older build. That path keeps the vacancy within 4.0 Å of the guest. PBEsol relaxed the atoms to 0.005 eV/Å without strain, and to 0.01 at each strain of the series. The saddle, to twice those forces, came from a minimum-mode search on 2×2×2 k-points that tested its curvature and order once but not its ends, and was mostly followed by relaxations across that mode and our own Newton steps along it. r²SCAN and RPBE each moved the atoms again, without strain. Each method has its own lattice and elastic constants, and its cutoff's middle is 390 eV in PBEsol, 570 eV in r²SCAN and 390 eV in RPBE. Each relaxed cell was searched for lower electronic states of that symmetry. A strained one starts from the unstrained structure and magnetic order, so another form may come lower under strain. Dipoles come from the stress less the perfect supercell's, averaged over the defect's own symmetry.", "known_error": "This kind missed its check against measurements. The main methods missed five measured migration volumes, all small and four of them in metals, by 93% of their mean size on average, and one in its sign. PBEsol came within 15% on average of ten activation volumes of diffusion in Cu, Ag, Au and Al, but those are mostly the vacancy's formation. Five interstitials' anisotropies at rest in bcc metals came within 4% on average, though four were measured only as one range. No compound or saddle's anisotropy was checked. The k-mesh suits the barrier and the migration volume, in which its error mostly cancels, but is coarse for each state's own relaxation volume and dipole. ", "definitions": "Strain and stress are positive in tension. The conventional cell's a lies along x and its b in the plane of x and y, and tensors are listed as xx, yy, zz, yz, xz and xy. The elastic dipole is minus the formation energy's slope in the strain, with the atoms' chemical potentials fixed. The relaxation volume is that energy's slope in the pressure, where 1 Å³ is 6.24 meV/GPa. It's the crystal's change of volume at a fixed number of sites. An atom's listed neighbours are only its nearest, and may leave out bonds that are over about a tenth longer. So these volumes and the series leave out the new site that a vacancy's atom may take elsewhere, which its formation volume and enthalpy would include. The barrier is the saddle's energy over the lowest form's, which needn't lie beside it, and leaves out the defect's formation. The migration dipole is the saddle's less the mean over the lowest form's orientations, and a positive migration volume means that pressure raises the barrier. Under biaxial strain the crystal is a film on the named plane with a free face, and under uniaxial stress a bar along the named direction with free sides, both by linear elasticity. Slopes are for the printed orientation under each equivalent plane or direction. The series takes at each sign the one that lowers the energy most, as if the defect could turn, and does so for the form and the saddle separately, so it gives the easiest copy of this hop, which needn't be enough for long-range travel. The barrier's slopes hold only while a strain splits the lowest form's orientations by less than kT.", "notes": ["The series changes the barrier by more than the margin at which the search met another form. No such rival was strained, so at the larger strains this needn't be the barrier to travel.", "r²SCAN has no value for the lowest form, since the perfect supercell fell into another electronic state.", "r²SCAN has no value for the saddle, since the perfect supercell fell into another electronic state.", "At a biaxial strain of +2% in PBEsol, the saddle may have changed its form, as its spin moved."], "host_crystal": {"space_group": "Fm-3m", "a_b_c_Å": {"PBEsol": [3.918, 3.918, 3.918], "r²SCAN": [3.94, 3.94, 3.94], "RPBE": [3.992, 3.992, 3.992]}, "volume_per_atom_Å3": {"PBEsol": 15.03, "r²SCAN": 15.29, "RPBE": 15.91}, "bulk_modulus_GPa": {"PBEsol": 288, "r²SCAN": 272, "RPBE": 231}, "elastic_constants_in_PBEsol_GPa": {"C11": 359, "C12": 253, "C44": 76}}, "lowest_form": {"structure_in_PBEsol": {"point_group_within_0.04_Å": "4mm", "in_words": "One W has 12 Pt at 2.71 to 2.74 Å, and lies on a site of Pt, which in the perfect crystal has 12 neighbours at a mean 2.77 Å. A site of Pt, which in the perfect crystal has 12 neighbours at a mean 2.77 Å, is empty, with 12 Pt at 2.69 to 2.71 Å from its middle.", "nearest_atoms_Å": ["W 1.95 0.00 0.00", "Pt -3.85 1.91 0.00", "Pt -3.85 0.00 1.91", "Pt -1.94 1.91 1.91", "Pt -3.85 -1.91 0.00", "Pt -1.94 -1.91 1.91", "Pt -3.85 0.00 -1.91", "Pt -1.94 1.91 -1.91", "Pt -1.94 -1.91 -1.91", "Pt 0.00 1.89 0.00", "Pt 0.00 0.00 1.89", "Pt 0.00 -1.89 0.00", "Pt 0.00 0.00 -1.89", "Pt 1.95 1.92 1.92", "Pt 1.95 -1.92 1.92", "Pt 1.95 1.92 -1.92", "Pt 1.95 -1.92 -1.92", "Pt 3.89 1.93 0.00", "Pt 3.89 0.00 1.93", "Pt 3.89 -1.93 0.00"]}, "Bader_charges_and_volumes_in_PBEsol": "W +1.41 e and 12.0 Å³", "elastic_dipole_eV": {"PBEsol": [-12.5, -11.6, -11.6, 0.0, 0.0, 0.0], "RPBE": [-11.0, -10.1, -10.1, 0.0, 0.0, 0.0]}, "relaxation_volume_Å3": {"PBEsol": -6.6, "RPBE": -7.2}}, "saddle": {"structure_in_PBEsol": {"point_group_within_0.04_Å": "mmm", "in_words": "One W lies between the sites, with 4 Pt at 2.51 Å. A site of Pt, which in the perfect crystal has 12 neighbours at a mean 2.77 Å, is empty, with 2 Pt at 2.52 Å and 9 Pt at 2.69 to 2.87 Å from its middle. A second has the same distances. The largest moments, in μB, are 0.40 on W.", "nearest_atoms_Å": ["W 0.00 0.00 0.00", "Pt 0.96 -0.96 2.12", "Pt 0.96 -0.96 -2.12", "Pt -2.73 0.82 0.00", "Pt -0.82 2.73 0.00", "Pt -0.96 0.96 2.11", "Pt 2.74 -0.82 0.00", "Pt 0.82 -2.74 0.00", "Pt -0.96 0.96 -2.11", "Pt 2.88 2.88 0.00", "Pt -2.88 -2.88 0.00", "Pt -2.89 -0.99 1.96", "Pt 0.99 2.89 1.96", "Pt 2.89 0.99 1.96", "Pt -0.99 -2.89 1.96", "Pt -2.89 -0.99 -1.96", "Pt 0.99 2.89 -1.96", "Pt 2.89 0.99 -1.96", "Pt -0.99 -2.89 -1.96"]}, "change_in_the_cell's_moment_μB": {"PBEsol": 0.4, "RPBE": 0.6}, "guest's_moment_μB": {"PBEsol": 0.4, "RPBE": 0.7}, "Bader_charges_and_volumes_in_PBEsol": "W +1.40 e and 14.7 Å³", "elastic_dipole_eV": {"PBEsol": [-9.5, -9.5, 2.2, 0.0, 0.0, 2.3], "RPBE": [-7.6, -7.6, 2.3, 0.0, 0.0, 2.2]}, "relaxation_volume_Å3": {"PBEsol": -3.1, "RPBE": -3.0}}, "hop": {"largest_moves_between_its_ends": "W by (2.0, 2.0, 0.0) Å", "barrier_eV": {"PBEsol": 3.02, "RPBE": 2.69}, "migration_dipole_eV": {"PBEsol": [2.4, 2.4, 14.0, 0.0, 0.0, 2.3], "RPBE": [2.7, 2.7, 12.6, 0.0, 0.0, 2.2]}, "migration_volume_Å3": {"PBEsol": 3.5, "RPBE": 4.2}, "slopes_of_the_barrier": {"meV_per_%_of_biaxial_strain": {"(1 1 1), (1 1 -1)": {"PBEsol": -15, "RPBE": -13}, "(1 -1 -1), (1 -1 1)": {"PBEsol": -82, "RPBE": -77}}, "meV_per_%_of_strain_under_uniaxial_stress": {"[1 0 0], [0 1 0]": {"PBEsol": 44, "RPBE": 36}, "[0 0 1]": {"PBEsol": -121, "RPBE": -103}}}, "classical_rates_with_an_assumed_prefactor_of_1e13_per_s": {"at_400_°C": {"log10_of_hops_per_s": {"PBEsol": -9.6, "RPBE": -7.1}, "factor_at_1_GPa_of_pressure": {"PBEsol": 0.69, "RPBE": 0.64}, "range_of_the_methods_in_decades": 2.4}}}, "agreement_of_the_methods": "Each of the defect's volumes and slopes has 2 methods. Of the 7 that aren't close to zero, they agree on every sign, and their range is a median 15% of the largest size.", "series_in_PBEsol": {"hydrostatic_pressure": {"volume_change_%": [-1.5, 0.0, 1.5], "pressure_GPa": [4.5, 0.0, -4.13], "lowest_form": {"mean_distance_from_W_to_its_12_nearest_Pt_Å": [2.711, 2.722, 2.733], "mean_distance_from_an_empty_site_of_Pt_to_its_neighbours_Å": [2.684, 2.7, 2.715]}, "saddle": {"mean_distance_from_W_to_its_4_nearest_Pt_Å": [2.5, 2.511, 2.521], "mean_distance_from_an_empty_site_of_Pt_to_its_neighbours_less_any_that_has_left_its_site_Å": [2.728, 2.742, 2.755]}, "barrier_eV": [3.11, 3.015, 2.922]}, "biaxial_strain_on_(1 1 1)_unless_another_is_named": {"strain_%": [-2.0, -1.0, 0.0, 1.0, 2.0], "stress_GPa": [-8.05, -3.65, 0.0, 3.17, 6.1], "volume_change_per_unit_strain": 0.78, "lowest_form": {"mean_distance_from_W_to_its_12_nearest_Pt_Å": [2.71, 2.716, 2.722, 2.728, 2.733], "mean_distance_from_an_empty_site_of_Pt_to_its_neighbours_Å": [2.683, 2.692, 2.7, 2.708, 2.715]}, "saddle": {"plane": ["(1 1 1)", "(1 1 1)", null, "(1 -1 -1)", "(1 -1 -1)"], "mean_distance_from_W_to_its_4_nearest_Pt_Å": [2.505, 2.506, 2.511, 2.518, 2.529], "mean_distance_from_an_empty_site_of_Pt_to_its_neighbours_less_any_that_has_left_its_site_Å": [2.728, 2.734, 2.742, 2.748, 2.755]}, "barrier_eV": [2.946, 3.007, 3.015, 2.913, 2.772]}, "uniaxial_stress_along_[1 0 0]_unless_another_is_named": {"strain_%": [-1.0, 0.0, 1.0], "stress_GPa": [-1.44, 0.0, 1.56], "volume_change_per_unit_strain": 0.17, "lowest_form": {"direction": ["[1 0 0]", null, "[0 1 0]"], "mean_distance_from_W_to_its_12_nearest_Pt_Å": [2.72, 2.722, 2.723], "mean_distance_from_an_empty_site_of_Pt_to_its_neighbours_Å": [2.697, 2.7, 2.701]}, "saddle": {"direction": ["[1 0 0]", null, "[0 0 1]"], "mean_distance_from_W_to_its_4_nearest_Pt_Å": [2.513, 2.511, 2.519], "mean_distance_from_an_empty_site_of_Pt_to_its_neighbours_less_any_that_has_left_its_site_Å": [2.74, 2.742, 2.743]}, "barrier_eV": [2.97, 3.015, 2.893]}}, "run_times": ["PBEsol relaxation and search for lower states of the perfect supercell, in the DFT code (108 atoms): 98 s on 32 vCPUs (AMD EPYC).", "PBEsol relaxation and search for lower states, in the DFT code (107 atoms): 316 s on 32 vCPUs (AMD EPYC).", "PBEsol relaxations and searches for lower states under strain of the perfect supercell, in the DFT code, 6 runs (108 atoms): 255 to 573 s each on 32 vCPUs (AMD EPYC, AMD EPYC 9755).", "PBEsol relaxations and searches for lower states under strain, in the DFT code, 3 runs (107 atoms): 687 to 3,188 s each on 32 vCPUs (AMD EPYC, Intel Xeon).", "PBEsol saddle search, in the DFT code (107 atoms): 715 s on 32 vCPUs (AMD EPYC).", "PBEsol saddle search and search for lower states, in the DFT code (107 atoms): 1,209 s on 32 vCPUs (Intel Xeon).", "PBEsol saddle searches and searches for lower states under strain, in the DFT code, 3 runs (107 atoms): 1,393 to 6,230 s each on 32 vCPUs (AMD EPYC, Intel Xeon).", "r²SCAN relaxation and search for lower states of the perfect supercell, in the DFT code (108 atoms): 297 s on 32 vCPUs (AMD EPYC).", "r²SCAN relaxation and search for lower states, in the DFT code (107 atoms): 2,564 s on 32 vCPUs (Intel Xeon).", "r²SCAN saddle search and search for lower states, in the DFT code (107 atoms): 1,109 s on 32 vCPUs (AMD EPYC).", "RPBE relaxation and search for lower states of the perfect supercell, in the DFT code (108 atoms): 120 s on 32 vCPUs (AMD EPYC).", "RPBE relaxation and search for lower states, in the DFT code (107 atoms): 821 s on 32 vCPUs (AMD EPYC).", "RPBE saddle search and search for lower states, in the DFT code (107 atoms): 1,133 s on 32 vCPUs (Intel Xeon)."]}